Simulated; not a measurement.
{"formula": "Zr3CS3", "space_group": "P2_1/m", "property": "band gap", "method": {"name": "HSE06, without phonons or spin–orbit coupling", "program": "dft", "known_error": "In our tests HSE06 closed several narrow gaps, of up to 0.3 eV, and an optical one of 0.75 eV. A zero can also be false where the real crystal has a lower symmetry."}, "notes": ["The calculation keeps the crystal's symmetry, so it could miss a gap that needs orbitals or charges to order, or atoms to pair."], "structure": {"cell": {"a": 7.243, "b": 3.526, "c": 10.055, "beta": 91.32}, "sites": [["Zr", "2e", 0.1, 0.25, 0.3876], ["Zr", "2e", 0.1249, 0.25, 0.8548], ["Zr", "2e", 0.6651, 0.25, 0.3749], ["C", "2e", 0.1241, 0.25, 0.6262], ["S", "2e", 0.1312, 0.25, 0.1267], ["S", "2e", 0.6223, 0.25, 0.6294], ["S", "2e", 0.626, 0.25, 0.1256]], "relaxed_in": "r²SCAN", "starting_structure": "a calculated one from the Alexandria database"}, "values": {"band_gap_eV": 0.0}, "ground_state": {"method": "r²SCAN", "program": "dft", "energy_above_hull_meV_per_atom": 13, "band_gap_eV": 0.0, "magnetic_order": "none"}, "notes_on_the_results": {"notes": ["The valence and conduction bands overlap, by at least 0.35 eV."]}, "run_times": {"this_property": ["HSE06 single point with band energies (14 atoms, 72 k-points, bands at 11 k-points): 40 s on 16 vCPUs (AMD EPYC)."]}}